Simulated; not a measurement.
{"formula": "Rb2KInH6", "space_group": "Fm-3m", "property": "refractive index and optical absorption", "method": {"name": "r²SCAN by independent particles, moved to HSE06's gap, without excitons, local fields, phonons or spin–orbit coupling", "program": "dft", "known_error": "In our tests on 54 crystals with direct gaps over 1.2 eV, it missed the refractive index measured below the gap by 3% on average, while Abbe numbers were about a quarter too high, and absorption near the edge was often only half the measured."}, "notes": ["The onsets share the error of HSE06's gap. In our tests on 150 semiconductors to which it gave 1 to 4 eV, HSE06 missed the measured gap by 0.3 eV on average, and was up to about 1 eV too narrow in ionic ones.", "The remaining notes are on the crystal's structure and ground state.", "The gap in r²SCAN is typically 20 to 30% too narrow, by our tests."], "values": {"refractive_index_at_long_wavelengths": 1.76, "electronic_permittivity": 3.11, "refractive_index_at_589_nm": 1.81, "abbe_number": 21, "onset_of_direct_absorption_at_1_per_μm_eV": 4.03, "onset_above_band_gap_eV": 1.1, "onset_of_direct_absorption_at_10_per_μm_eV": 5.15, "direct_absorption_at_589_nm_per_μm": 0, "efficiency_of_an_ideal_solar_cell_0.5_μm_thick_by_direct_absorption_percent": 0.5}, "structure": {"cell": {"a": 8.975}, "sites": [["Rb", "8c", 0.25, 0.25, 0.25], ["K", "4a", 0, 0, 0], ["In", "4b", 0.5, 0.5, 0.5], ["H", "24e", 0.2824, 0, 0]], "relaxed_in": "r²SCAN", "starting_structure": "a calculated one from the Alexandria database"}, "ground_state": {"method": "r²SCAN", "program": "dft", "energy_above_hull_meV_per_atom": 28, "magnetic_order": "none"}, "notes_on_the_results": {"notes": ["Every transition is moved up by 0.52 eV, which makes the least direct gap 3.26 eV, as in HSE06. The band gap in HSE06 is 2.93 eV, and without phonons nothing is absorbed between the two.", "The transition across r²SCAN's least direct gap, at Γ, is forbidden or nearly so: its Kane energy 2|p|²/m is under 0.01 eV. The first transition at that point whose mean Kane energy is 1 eV or more lies 2.06 eV higher.", "Direct absorption that is under 1 per μm, but can still matter in a thick piece, begins at the least direct gap of 3.26 eV.", "Up to 10 eV, the mean ε₂, smoothed by 0.1 eV, has peaks of 1.7 at 5.3 eV, 7.3 at 6.7 eV and 2.3 at 9.0 eV.", "Sunlight (AM1.5G) offers 2.3 mA/cm² above the band gap of 2.93 eV, of which a film 500 nm thick on a mirror, with no reflection at its front, absorbs 0.2 by direct transitions. With only the radiative loss of a perfect absorber with that gap, a film's efficiency would be 0.5%. With so indirect a gap a real film also absorbs with a phonon's help, as silicon does, and could be far more efficient."]}, "run_times": {"this_property": ["HSE06 single point with band energies (10 atoms, 4×4×4 k-mesh, bands at 1 k-point): 10 s on 16 vCPUs (Intel Xeon).", "r²SCAN single point with independent-particle optics (10 atoms, 5×5×5 k-mesh, 60 bands, k·p interpolation between the k-points): 20 s on 4 vCPUs (Intel Xeon).", "r²SCAN single point with independent-particle optics (10 atoms, 5×5×5 k-mesh, 1 k-point for the optics, 18 empty bands): 8 s on 4 vCPUs (Intel Xeon).", "Together these used 4.5 vCPU-minutes."]}}